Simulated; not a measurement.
{"molecule": "Mo(O)H", "what": "The cross section and rate for the ionisation of hydridooxomolybdenum by electrons, with its polarisability, in the gas", "formula": "HMoO", "about": "Each species is calculated as one molecule in vacuum, in its lowest form found. Molecules are chosen to fill series, and some have never been made.", "series": ["The ions of M(O)H, in the gas", "The ions of Mo(O)X, in the gas", "The ions of MoOₙH, in the gas", "The ions of Mo(O)Hₙ, in the gas"], "method": {"structure": "The lowest form found of the neutral, a quartet, from starts that the learned potential OrbMol-v2 proposed. It was relaxed in ωB97X-D3(BJ), in PySCF.", "cross_section": "The binary-encounter-Bethe (BEB) model of Kim and Rudd (Phys. Rev. A 50, 3954), a formula with no fitted constant, on the binding and kinetic energies of Hartree–Fock orbitals from PySCF 2.15.1. Those are in def2-TZVP. The level with the largest share (98%) of the orbital that ωB97X-D3(BJ)'s ion lacks is moved to ωB97M-V's vertical ionisation energy, as is any that lies above that, and the others keep Hartree–Fock's energies, which are often too deep. The rates depend strongly on those levels, so they're rougher than the peak. It's the total over all the ions that a collision gives, but leaves out excitation followed by autoionisation. Orbitals of like energies are listed together. Atoms beyond Ne have that basis uncontracted, and SBKJC core potentials, after Huo and Kim (Chem. Phys. Lett. 319, 576). Ionisation from those cores is left out.", "on_G₀W₀'s_levels": "The same sum, on ωB97X-D3(BJ)'s orbitals in that basis, with their binding energies from PySCF's G₀W₀ (density-fitted, by analytic continuation), and with no level moved. Each estimates a band of the photoelectron spectrum, without spin–orbit coupling, though beyond about 20 eV a real band often breaks up into satellites. Levels that DFT puts deeper than 40 eV only keep DFT's energies, and are marked so. A level's make-up is Löwdin's, in the free atoms' orbitals. Each spin has levels of its own, which only roughly stand for the ion's multiplets.", "dipole_and_polarisability": "ωB97M-V without its VV10 term, in PySCF, with all electrons in x2c-TZVPPall and diffuse functions. The polarisability is the electronic part alone, from the dipole in small static fields."}, "checks_against_measurements": ["On 1 measured peak cross section of a transition metal's compound, BEB on Hartree–Fock's levels is off by 0.30 Å² (2.0%), but that is too few to judge. BEB on G₀W₀'s levels is off by 9.7%.", "The rates, and the cross sections away from the peak, aren't checked.", "On 23 measured first photoelectron bands of transition metals' compounds (mostly closed shells), G₀W₀ is off by a mean of 0.25 eV (2.6%) and at most 0.7 eV, which passes the limit of 5% that was set beforehand. Their deeper levels aren't checked.", "On 16 measured polarisabilities (of hydrides, halides, three metallocenes and OsO4), ωB97M-V is off by a mean of 0.31 Å³ (3.6%), which passes the limit of 6% that was set beforehand, as do its trends. It had no case like this one, so this counts as unchecked."], "vertical_ionisation_energy_eV": {"ωB97M-V": 8.03, "PBE0-D3(BJ)": 8.14, "r²SCAN-D4": 8.19, "B2GP-PLYP-D3(BJ)": 7.98, "CCSD(T)": 7.98}, "Hartree–Fock_orbitals_[binding_eV,kinetic_eV,electrons]": [[8.7, 33.9, 1, "moved to the ionisation energy"], [10.5, 36.7, 1], [11.8, 20.4, 1], [12.0, 54.0, 1], [12.6, 40.3, 1], [12.6, 47.4, 1], [14.6, 60.3, 1], [15.2, 57.8, 1], [15.5, 55.3, 1], [15.6, 69.0, 1], [16.2, 61.8, 1], [32.1, 81.5, 1], [34.5, 86.0, 1], [48.0, 51.3, 2], [51.0, 49.8, 1], [54.4, 49.6, 3], [80.8, 33.1, 1], [85.0, 32.5, 1], [560.2, 794.6, 2]], "BEB_cross_section_Å²": {"10 eV": 0.216, "12 eV": 0.515, "15 eV": 1.35, "20 eV": 2.86, "30 eV": 4.77, "50 eV": 6.19, "70 eV": 6.54, "100 eV": 6.43, "200 eV": 5.26, "500 eV": 3.18, "1000 eV": 1.95}, "its_peak": {"eV": 76, "Å²": 6.56}, "BEB_rate_coefficient_for_Maxwellian_electrons_m³_per_s": {"kT = 2 eV": {"value": 3.1e-16, "with_the_methods'_highest_and_lowest_ionisation_energies": [2.8e-16, 3.1e-16]}, "kT = 3 eV": {"value": 2e-15, "with_the_methods'_highest_and_lowest_ionisation_energies": [1.9e-15, 2e-15]}, "kT = 5 eV": {"value": 1.1e-14, "with_the_methods'_highest_and_lowest_ionisation_energies": [1.1e-14, 1.1e-14]}, "kT = 10 eV": {"value": 5e-14, "with_the_methods'_highest_and_lowest_ionisation_energies": [4.9e-14, 5e-14]}}, "on_G₀W₀'s_levels": {"G₀W₀_levels_[binding_eV,kinetic_eV,electrons,make-up]": [[8.0, 36.6, 1, "35% Mo 4d, 34% Mo 5s"], [9.4, 44.1, 1, "65% Mo 4d"], [9.9, 53.2, 1, "99% Mo 4d"], [11.0, 25.6, 1, "60% H 1s"], [11.4, 31.9, 1, "45% H 1s, 36% Mo 4d"], [13.2, 54.9, 3, "69% O 2p, 27% Mo 4d"], [13.2, 67.3, 1, "71% O 2p, 20% Mo 4d"], [13.5, 63.6, 1, "63% O 2p, 29% Mo 4d"], [13.7, 55.5, 1, "58% O 2p, 35% Mo 4d"], [27.9, 85.1, 2, "82% O 2s"], [44.7, 50.9, 2, "100% Mo 4p", "DFT's"], [47.0, 50.0, 3, "97% Mo 4p", "DFT's"], [47.8, 49.5, 1, "93% Mo 4p", "DFT's"], [72.6, 33.2, 1, "98% Mo 4s", "DFT's"], [74.3, 33.0, 1, "98% Mo 4s", "DFT's"], [523.7, 793.9, 2, "100% O 1s", "DFT's"]], "BEB_cross_section_Å²": {"10 eV": 0.244, "12 eV": 0.758, "15 eV": 1.87, "20 eV": 3.63, "30 eV": 5.71, "50 eV": 7.24, "70 eV": 7.59, "100 eV": 7.42, "200 eV": 6.01, "500 eV": 3.61, "1000 eV": 2.21}, "its_peak": {"eV": 74, "Å²": 7.6}, "BEB_rate_coefficient_for_Maxwellian_electrons_m³_per_s": {"kT = 2 eV": 4e-16, "kT = 3 eV": 2.6e-15, "kT = 5 eV": 1.4e-14, "kT = 10 eV": 6.1e-14}, "agreement": "Its first level, at 8.04 eV, is within 1% of ωB97M-V's vertical ionisation energy. Its peak is 16% above that on Hartree–Fock's levels, and its rate at kT = 3 eV is 31% above theirs."}, "in_ωB97M-V": {"dipole_moment_D": 2.56, "mean_polarisability_Å³": 8.62}, "atoms_in_ωB97X-D3(BJ)_Å": "Mo 0.000 0.000 0.000; O -0.254 -1.631 0.159; H 1.371 0.745 0.779", "run_times": ["ωB97X-D3(BJ) relaxations of a neutral species, with its vibrations, and its single points in four functionals and with spin–orbit coupling, and its ions at that structure, its Hartree–Fock orbitals and its dipole in small fields, in PySCF (3 atoms): 487 s on 4 vCPUs (AMD EPYC).", "ωB97X-D3(BJ) single points of a neutral and its cation, with the neutral's Hartree–Fock orbitals and G0W0 levels, in PySCF (3 atoms): 23 s on 4 vCPUs (Intel Xeon)."]}